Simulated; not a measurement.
{"material": "amorphous Hf₉₃Al₇ oxide", "family": "amorphous high-κ oxides", "design": {"base": "Hf", "second": "Al", "second_percent": 7, "third": null, "third_percent": 0, "fourth": null, "fourth_percent": 0, "nitrogen": 0}, "nominal_atomic_percent": {"Al": 2.36, "Hf": 31.37, "O": 66.27}, "method": "One cell of this glass, which learned potentials quenched from the melt and DFT then relaxed. One cell's values scatter about the glass's. Springs kept the hot anions from pairing. So fast a quench leaves more disorder than a real glass has, and the composition may really crystallise or unmix. VASP then calculated the cells in r²SCAN+rVV10 at one k-point, without spin. A cell counts as relaxed if no force is over 0.15 eV/Å. A learned potential proposes how the ions follow a strain or a field, and directions in which it slides are pinned. That can leave one cell's modulus a fifth too high. The moduli are Voigt's averages, an upper bound. Neighbours are counted within 1.32 times the cation's usual distance to its three nearest anions, and their means are over the cations. The mean bond length averages each kind of bond's median. The formation energy is from the elements' crystals and molecules, whose runs had their own cutoff and k-meshes, with no correction. The electrons' responses are plain r²SCAN's. The spectrum is of independent electrons on a finer mesh, with the empty bands raised by HSE06's shift. Tauc's line is fitted where α is 30,000 to 200,000 per cm, and no gap is given where it ends well below the cells' lowest transitions. The index is at 633 nm, from ε∞ in a finite field, with that spectrum's dispersion.", "check_against_measurements": {"summary": "Against measurements on dense films and bulk glasses of oxides and oxynitrides, this method's mean error, and its root-mean-square error in a change, were: density 1% low and 5% (45 cases); Young's modulus 18% low and 21% (29 cases); index 1% high and 3% (34 cases); dielectric constant κ 3% low and 37% (76 cases); Tauc gap 13% low and 23% (31 cases, and 1 with no value). Over amorphous materials of all sorts, they were 1% high and 2% for 50 bond lengths, and 1% high and 13% for 53 coordination numbers. No formation energy or thermal conductivity was compared.", "properties": {"density": {"bar": "met", "least_change_taken_as_resolved": "12%"}, "Young's modulus": {"bar": "missed, with an error in a change of 21% (23% among films), against a bar of 11% and 64% for predicting no change", "least_change_taken_as_resolved": "26%"}, "refractive index": {"bar": "missed, with an error in a change of 4.1% among films, against a bar of 3.5% and 19% for predicting no change", "least_change_taken_as_resolved": "7%"}, "dielectric constant κ": {"bar": "missed, with an error in a change of 37% (45% among films), against a bar of 15% and 90% for predicting no change", "least_change_taken_as_resolved": "57%"}, "Tauc gap": {"bar": "missed, with an error in a change of 23%, against a bar of 9% and 39% for predicting no change", "least_change_taken_as_resolved": "26%"}, "mean bond length": {"bar": "missed, with an error in a change of 2.7% among films, against a bar of 2% and 22% for predicting no change", "least_change_taken_as_resolved": "4%"}, "mean coordination number": {"bar": "missed, with an error in a change of 13% (15% among films), against a bar of 10% and 69% for predicting no change", "least_change_taken_as_resolved": "17%"}}}, "atoms_in_the_cell": {"Al": 2, "Hf": 32, "O": 67}, "density_g_per_cm3": 9.537, "youngs_modulus_gpa": 153.889, "mean_coordination": 6.647, "mean_bond_length_angstrom": 2.107, "formation_energy_ev_per_atom": -3.7, "bulk_modulus_gpa": 145.893, "shear_modulus_gpa": 58.107, "failures": [], "structure_from_the_learned_potential": {"cubic_cell_side_angstrom": 10.657, "positions_angstrom": {"Al": [[0.054, 3.288, 2.087], [4.192, 1.54, 2.778]], "Hf": [[9.463, 10.027, 5.195], [8.208, 5.049, 3.831], [1.195, 8.839, 6.996], [5.539, 9.28, 0.666], [0.136, 7.402, 3.378], [0.884, 5.387, 5.93], [5.909, 2.834, 5.589], [0.141, 3.865, 8.907], [7.506, 0.965, 2.234], [5.828, 5.504, 8.723], [2.741, 4.105, 0.438], [5.787, 5.927, 1.195], [5.056, 5.947, 5.566], [9.755, 6.032, 0.468], [9.012, 8.252, 8.473], [0.284, 1.132, 10.466], [9.715, 2.63, 5.263], [5.497, 8.652, 8.232], [8.274, 0.75, 8.201], [2.25, 9.097, 10.336], [3.798, 8.521, 3.126], [2.217, 1.693, 5.24], [5.348, 1.952, 10.524], [2.195, 6.51, 8.843], [7.934, 3.62, 10.221], [1.075, 10.578, 2.813], [6.301, 10.467, 5.293], [8.472, 5.498, 6.978], [3.325, 3.586, 7.553], [3.047, 4.747, 3.599], [9.399, 9.308, 0.924], [3.411, 0.431, 7.913]], "O": [[9.877, 9.399, 3.06], [2.23, 10.441, 6.309], [0.771, 10.024, 0.835], [0.796, 8.153, 9.024], [7.64, 5.504, 0.356], [0.22, 8.492, 5.191], [7.335, 4.267, 8.268], [3.799, 2.473, 1.156], [1.934, 7.002, 6.791], [7.41, 9.639, 1.428], [4.098, 1.963, 6.237], [2.956, 0.333, 3.464], [9.922, 6.83, 7.331], [8.817, 7.745, 10.399], [4.996, 9.996, 6.837], [9.227, 0.798, 1.247], [3.193, 8.95, 8.396], [5.17, 9.465, 4.066], [1.587, 4.728, 7.8], [7.345, 6.933, 8.07], [7.06, 2.641, 1.225], [5.008, 10.328, 9.621], [3.966, 5.147, 1.75], [7.067, 6.016, 5.495], [3.169, 2.731, 3.735], [7.362, 9.557, 8.344], [1.929, 2.133, 7.272], [5.664, 7.494, 10.044], [5.095, 4.293, 4.41], [9.664, 5.8, 5.051], [1.47, 2.819, 10.075], [1.55, 4.275, 2.058], [9.961, 9.598, 7.23], [3.642, 4.967, 9.197], [1.423, 5.993, 4.034], [5.705, 4.131, 10.328], [9.493, 10.243, 9.68], [4.812, 6.871, 7.421], [2.938, 7.263, 10.483], [7.857, 3.575, 5.334], [9.429, 6.001, 2.507], [3.958, 6.755, 4.115], [0.1, 7.633, 1.3], [3.007, 4.779, 5.755], [7.072, 1.778, 9.45], [6.791, 1.326, 6.675], [0.848, 1.717, 1.775], [5.463, 0.618, 1.542], [5.267, 7.733, 1.932], [1.858, 0.264, 9.351], [9.423, 3.322, 3.312], [0.949, 3.376, 5.04], [9.986, 3.98, 6.902], [5.221, 4.331, 7.037], [8.134, 0.689, 4.142], [1.049, 5.411, 10.194], [0.348, 0.879, 4.485], [9.354, 1.136, 6.496], [3.567, 9.49, 1.226], [5.682, 1.55, 3.958], [9.6, 2.196, 9.185], [1.785, 8.628, 3.099], [9.79, 3.809, 0.648], [6.664, 5.61, 2.829], [7.742, 9.169, 5.588], [9.345, 5.141, 9.223], [4.118, 2.165, 8.907]]}}, "structure_relaxed_by_dft": {"cubic_cell_side_angstrom": 10.599, "positions_angstrom": {"Al": [[0.052, 3.296, 2.103], [4.144, 1.552, 2.745]], "Hf": [[9.385, 9.974, 5.173], [8.146, 5.06, 3.788], [1.17, 8.774, 6.96], [5.427, 9.258, 0.657], [0.144, 7.378, 3.331], [0.881, 5.379, 5.876], [5.884, 2.815, 5.565], [0.202, 3.874, 8.82], [7.408, 0.979, 2.253], [5.836, 5.403, 8.707], [2.669, 4.222, 0.427], [5.774, 5.928, 1.179], [5.006, 5.902, 5.558], [9.777, 6.022, 0.41], [9.031, 8.174, 8.432], [0.315, 1.156, 10.411], [9.658, 2.619, 5.22], [5.59, 8.512, 8.204], [8.246, 0.744, 8.184], [2.022, 8.874, 10.402], [3.76, 8.512, 3.127], [2.204, 1.684, 5.24], [5.288, 2.037, 10.501], [2.478, 6.546, 8.643], [7.953, 3.554, 10.204], [1.051, 10.544, 2.821], [6.24, 10.391, 5.289], [8.432, 5.442, 6.925], [3.308, 3.512, 7.533], [3.037, 4.723, 3.58], [9.276, 9.305, 0.929], [3.421, 0.301, 7.952]], "O": [[9.783, 9.342, 3.035], [2.232, 10.38, 6.325], [0.686, 10.022, 0.886], [0.708, 8.007, 8.937], [7.621, 5.441, 0.33], [0.217, 8.471, 5.134], [7.344, 4.181, 8.239], [3.738, 2.508, 1.161], [1.966, 6.995, 6.635], [7.309, 9.612, 1.418], [4.064, 1.917, 6.224], [2.939, 0.324, 3.474], [9.874, 6.806, 7.189], [8.752, 7.712, 10.364], [4.947, 9.788, 6.786], [9.125, 0.835, 1.244], [3.051, 8.731, 8.396], [5.218, 9.494, 3.901], [1.638, 4.787, 7.737], [7.275, 6.882, 8.017], [7.02, 2.688, 1.294], [4.965, 10.127, 9.467], [3.986, 5.106, 1.763], [7.012, 5.998, 5.5], [3.168, 2.718, 3.741], [7.375, 9.477, 8.308], [1.831, 2.177, 7.235], [5.655, 7.378, 10.013], [5.129, 4.296, 4.361], [9.608, 5.77, 4.97], [1.521, 2.811, 9.996], [1.523, 4.297, 2.079], [9.895, 9.564, 7.19], [3.677, 4.884, 9.15], [1.433, 5.997, 4.004], [5.687, 4.092, 10.302], [9.466, 10.198, 9.631], [4.665, 6.744, 7.491], [2.918, 7.122, 10.484], [7.816, 3.594, 5.338], [9.391, 6.025, 2.436], [3.932, 6.764, 4.131], [0.243, 7.626, 1.187], [3.027, 4.729, 5.719], [7.041, 1.719, 9.479], [6.72, 1.294, 6.673], [0.837, 1.735, 1.788], [5.384, 0.647, 1.497], [5.129, 7.708, 1.88], [1.853, 0.161, 9.356], [9.33, 3.331, 3.279], [0.946, 3.377, 4.954], [9.969, 3.974, 6.841], [5.216, 4.257, 7.005], [8.088, 0.713, 4.151], [1.103, 5.37, 10.108], [0.326, 0.88, 4.492], [9.281, 1.153, 6.48], [3.461, 9.47, 1.19], [5.658, 1.558, 3.918], [9.56, 2.21, 9.137], [1.756, 8.603, 3.051], [9.791, 3.806, 0.628], [6.664, 5.831, 2.834], [7.674, 9.09, 5.563], [9.338, 5.164, 9.121], [4.101, 2.069, 8.859]]}}, "run_times": ["melt and quench on the learned potential PET-MAD-S 1.6 (with VASP's single points, to correct its pressure), 5 runs (98 to 101 atoms): 4,622 to 7,135 s each on 4 vCPUs (AMD EPYC, Intel Xeon).", "r²SCAN+rVV10 relaxation in VASP, 6 runs (98 to 101 atoms): 293 to 741 s each on 16 vCPUs (AMD EPYC, Intel Xeon).", "r²SCAN response to a field in VASP, 4 runs (98 to 101 atoms): 791 to 1,799 s each on 16 vCPUs (AMD EPYC, Intel Xeon).", "r²SCAN+rVV10 force constants in VASP, 4 runs (98 to 101 atoms): 534 to 742 s each on 16 vCPUs (AMD EPYC, Intel Xeon).", "r²SCAN+rVV10 elastic constants in VASP, 6 runs (98 to 101 atoms): 730 to 1,464 s each on 16 vCPUs (AMD EPYC, Intel Xeon).", "HSE06 levels in VASP, 4 runs (98 to 101 atoms): 159 to 302 s each on 16 vCPUs (AMD EPYC, Intel Xeon).", "r²SCAN optical spectrum in VASP, 4 runs (98 to 101 atoms): 527 to 1,118 s each on 16 vCPUs (AMD EPYC).", "melt and quench on the learned potential PET-MAD-S 1.6 (101 atoms): 3,960 s on 4 vCPUs (Intel Xeon)."]}